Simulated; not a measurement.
{"formula": "CdPd3O4", "space_group": "Pm-3n", "property": "optical response and colour of a metal", "method": {"name": "r²SCAN", "program": "dft", "known_error": "In our tests on 21 metals, its reflectance near 633 nm missed the measured one by 4 percentage points in the median, but by 19 to 28 in copper, TiN and AuAl₂, and in an earlier test by 38 in VN."}, "notes": ["The spectrum is that of independent particles, without local fields or spin–orbit coupling. The free electrons' damping isn't calculated, but taken as 0.1 eV. The transitions between bands are smeared by 0.1 eV, and their lifetimes, which would smooth peaks and dips, are left out.", "A reflectance is a flat surface's at normal incidence, and the colour is that of its mirror reflection in daylight. They and ε are means over polarisations. The film is free-standing and has that mean ε, and the sunlight is AM1.5G. The sphere is far smaller than the wavelength, and a value for a range is a mean over photon energy."], "caution": "Some of these results are doubtful; see the notes after them.", "structure": {"cell": {"a": 5.758}, "sites": [["Cd", "2a", 0, 0, 0], ["Pd", "6c", 0.25, 0, 0.5], ["O", "8e", 0.25, 0.25, 0.25]], "relaxed_in": "r²SCAN", "starting_structure": "a measured one from the Crystallography Open Database"}, "values": {"unscreened_plasma_energy_of_free_electrons_eV": null, "lowest_plasmon_eV": null, "interband_onset_eV": null, "reflectance_percent": {"450 nm": 35, "550 nm": 34, "633 nm": 43, "650 nm": 45}, "permittivity_at_633_nm": {"ε1": 2.5, "ε2": 13}, "interband_ε2": {"0.5 eV": 19, "0.75 eV": 7.7, "1 eV": 6.6, "1.25 eV": 13, "1.5 eV": 12, "2 eV": 12, "3 eV": 8.9, "5 eV": 5.2}, "colour_CIELAB": {"L*": 67, "a*": 5, "b*": 1, "C*": 5}, "sunlight_absorbed_by_an_opaque_piece_percent": 61, "daylight_through_a_10_nm_film_percent": 42, "absorption_of_a_small_sphere_in_water_um2_per_um3": {"400 to 700 nm": 17, "700 to 1350 nm": 4.6}, "mean_interband_ε2_from_800_to_2500_nm": 10}, "ground_state": {"method": "r²SCAN", "program": "dft", "energy_above_hull_meV_per_atom": 0, "magnetic_order": "none"}, "notes_on_the_results": {"notes": ["In this method it is a semimetal, whose few free carriers depend on how the Fermi level is smeared. Their plasma energy comes out about 1.0 eV, which is too rough to count as a value, and the plasmon gets none either.", "Up to 8 eV, the mean ε₂ of the transitions between bands has local peaks of 16 at 1.8 eV, 6.5 at 5.8 eV and 5.4 at 7.6 eV. It is already over 1 at 0.3 eV, the lowest energy that is looked at, so no onset is given.", "Between 0.5 and 5 eV, a small sphere of it in water absorbs with its most prominent peak at 4.00 eV, where its cross-section for each volume is 42 μm² per μm³ and ε is 1.6 + 5.0i. The sphere's plasmon needs ε₁ near −3.5 and a small ε₂.", "The remaining notes are on the crystal's structure and ground state.", "The ground state's bands, in r²SCAN, touch or overlap only slightly, and that functional can close a real gap."]}, "run_times": {"this_property": ["r²SCAN single point with independent-particle optics (16 atoms, 500 k-points, 92 empty bands): 12 min on 4 vCPUs (AMD EPYC)."]}}